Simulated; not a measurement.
{"formula": "Pb2MnWO6", "space_group": "Fm-3m", "property": "altermagnetism and spin splitting", "method": {"name": "r²SCAN+U (U = 1.7 eV on Mn and 3 eV on W)", "program": "dft", "known_error": "Its classing of a given order agreed with a second analysis for all 137 antiferromagnets in our tests, so it is as sure as the calculated order and structure."}, "notes": ["In the calculated order, spins are opposed in half of the Mn–Mn pairs at 5.73 Å and in all at 8.10 Å. The real crystal's pattern can be another.", "The values leave out spin–orbit coupling.", "The remaining notes are on the crystal's structure and ground state.", "A real form can lie above another if it is made at high pressure or temperature. DFT can also misrank two forms, as r²SCAN puts rutile above anatase, and hcp Co above bcc.", "In our tests on oxides, the gap in r²SCAN with a U missed measured ones by 0.5 eV on average, and was about as often too wide as too narrow.", "With spin–orbit coupling a gap in r²SCAN+U is usually too narrow, so it needn't be nearer the real one than the gap without.", "r²SCAN+U can choose the wrong magnetic order, or give one to a crystal that really has none."], "caution": "The crystal's structure or ground state is in some doubt; see the notes after the results.", "values": {"is_altermagnet": false, "largest_spin_moment_within_a_sphere_μB": 4.19}, "structure": {"cell": {"a": 8.101}, "sites": [["Pb", "8c", 0.25, 0.25, 0.25], ["Mn", "4a", 0, 0, 0], ["W", "4b", 0.5, 0.5, 0.5], ["O", "24e", 0.2633, 0, 0]], "relaxed_in": "r²SCAN+U (U = 1.7 eV on Mn and 3 eV on W)", "starting_structure": "a calculated one from the Materials Project"}, "ground_state": {"method": "r²SCAN+U", "program": "dft", "energy_above_hull_meV_per_atom": 44, "magnetic_order": "antiferromagnetic"}, "notes_on_the_results": {"notes": ["It isn't an altermagnet, since a translation takes one spin's atoms to the other's, which makes the two spins' bands the same at every k-point. None of the orders that were searched is one.", "The remaining notes are on the crystal's structure and ground state.", "The crystal lies 44 meV per atom above another structure of this formula, one from the Materials Project in space group Pnma."]}}